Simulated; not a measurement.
{"property": "cleavage", "host": "Ir", "host_structure": "fcc", "plane": "(2 1 1)", "series": ["The cleavage of fcc Ir", "The cleavage of fcc crystals on (2 1 1)"], "definition": "The work of separation is the energy to part the crystal at a cut, per unit area, and so is the sum of the two new faces' energies. The rigid one moves the two sides apart with no atom relaxed, and the traction is its slope with the opening. The cut is the one with the lowest relaxed work that was found in the plane's own cell, and the lowest work also counts any wider cell that was searched. Griffith's toughness is the stress intensity at which a sharp mode-I crack on this plane releases the lowest work, by anisotropic elasticity in plane strain. It is given as a range over the directions of the crack's front. It leaves out lattice trapping and plastic flow, so a ductile metal's real toughness is far higher. The z axis is the plane's normal, so a slab's upper face is (2 1 1).", "method": "r²SCAN in VASP 6.6.1 (a patched build), on 20 atoms that are 15.7 Å thick, in a cell of 2.72 × 6.66 Å, with about 12.5 Å of vacuum once they're apart. The learned potential PET-MAD ranked 1 cut of the plane's own cell, and searched the lowest for other forms, in 32 relaxations from shakes and bursts of heat. It searched 3 doubled cells likewise, for reconstructions and stepped cuts, in 165 more. r²SCAN then relaxed the starts that are listed, and every value and structure here is DFT's. No atom was added or removed, and a reconstruction of a longer period would be missed. Proposed forms in which a layer peels off, or a whole dense plane of a clean face slides onto other sites, were left out, since in a metastable crystal they begin another phase. The slab's middle, with 6 of its atoms, was held as in the crystal. The rest was relaxed on 64 k-points, and the energy is on 180 k-points, with Methfessel–Paxton smearing of 0.16 eV and, where its faces differ, a dipole correction. A relaxation had that only if the slab has a gap and its two vacuum levels differ by over 1 eV. The closed cell has the same points in the plane, and its cut was opened by lengthening its third vector, with fewer points along that as it opens, which can move the curve's tail by up to 3% of the work. All values are from plane waves to 600 eV and the PAW dataset Ir_sv_GW. Stresses were corrected for the basis's Pulay stress. Moments, parallel on each face, were tried on any d elements among the atoms that lose bonds. A magnetic state is given if it's over 4 meV lower, so where moments are just setting in, a traction can be too high by a few per cent of the peak. PBEsol, RPBE and r²SCAN+rVV10 repeated the key energies, and the traction at r²SCAN's peak, as single points on its structures, strained to their own lattices, but for r²SCAN+rVV10, which is on r²SCAN's. The other functionals had the starting moments of r²SCAN's magnetic states, and tried no others. Bader's charges are from critic2. Neighbours are listed out to 3.32 Å, or to 1.22 times the nearest one's distance if that is more, and gaps are those on the k-mesh. There is no spin–orbit coupling, zero-point motion or temperature.", "known_errors": "The main method missed its check against published measurements, most of them taken from abstracts or at second hand: Griffith's toughness was off by 64% (1.3 MPa√m) at the median of 12 measured planes of metallic crystals, and too low in 9, as plastic flow adds to the real one, and the order was right in 60% of the pairs whose measurements differ by over 30%. The plane of lowest toughness was one that is seen to cleave most readily in 36 of 47 crystals. In a sample of planes, a finer k-mesh or a thicker slab moved the work by under 1%, but by 3% where a face reconstructs deeply. Single points in a second code, our DFT code, on the same structures gave most works within 2%, and all within about 4%. With dispersion a slab still attracts its images: twice the vacuum raised such functionals' works by up to 0.013 J/m², which is 3% of a layered crystal's. A harder search of the wider cells was then added wherever a wider form competes, except in metallic elements, but such a plane may have a still lower one. The traction is that of the cut of the lowest rigid work, and on the learned potential another cut's peak is over 10% lower in 4% of planes.", "rigid_work_of_separation_J_per_m2": {"r2SCAN": 6.34, "PBEsol": 6.7, "RPBE": 5.28, "r2SCAN+rVV10": 7.26}, "relaxed_work_of_separation_J_per_m2": {"r2SCAN": 6.0, "PBEsol": 6.37, "RPBE": 4.99, "r2SCAN+rVV10": 6.9}, "agreement_on_the_lowest_work": "The methods span 1.91 J/m², or 31% of their mean size.", "peak_traction_GPa": {"r2SCAN": 41.2, "PBEsol": 43.4, "RPBE": 36.2, "r2SCAN+rVV10": 43.8}, "agreement_on_the_traction": "The methods span 7.6 GPa, or 18% of their mean size.", "opening_at_the_peak_r2SCAN_ang": 0.45, "Griffith_toughness_r2SCAN_MPa_sqrt_m": [1.94, 1.97], "stiffness_along_the_normal_r2SCAN_GPa": 721, "cut": {"bonds_broken_in_the_cell": "10 Ir–Ir of 2.72 Å", "outermost_atoms": "1 Ir on both faces", "gap_between_its_atomic_planes_ang": 0.78, "bonds_broken_per_nm2": 55.3, "rigid_work_per_broken_bond_r2SCAN_eV": 0.72}, "perfect_crystal_r2SCAN": {"space_group": "Fm-3m (225)", "conventional_cell_to_which_the_indices_refer": {"a_ang": 3.843}, "atoms": [{"element": "Ir", "neighbours_ang": "12 Ir at 2.718", "bader_charge_e": 0.0}]}, "rigid_opening_r2SCAN": {"columns": ["opening_ang", "energy_J_per_m2", "traction_GPa"], "rows": ["0 | 0.0 | 0.1", "0.15 | 0.216 | 26.0", "0.3 | 0.709 | 37.8", "0.45 | 1.309 | 41.2", "0.6 | 1.922 | 40.0", "0.8 | 2.683 | 35.9", "1.05 | 3.509 | 30.1", "1.4 | 4.425 | 22.4", "1.9 | 5.306 | 13.4", "2.6 | 5.94 | 5.62", "3.6 | 6.25 | 1.4", "apart | 6.34 | –"]}, "starts_on_the_coarser_mesh_r2SCAN": [{"start": "the rigid cut", "work_J_per_m2": 6.0, "ended": "as the one given"}, {"start": "a shake of the best", "work_J_per_m2": 6.0}], "relaxed_slab_r2SCAN": {"work_function_eV": 5.29, "outermost_atoms_of_either_face": [{"element": "Ir", "depth_ang": 0.0, "moved_outwards_ang": -0.15, "moved_sideways_ang": 0.1, "neighbours_ang": "2 Ir at 2.605, 2 Ir at 2.629, 1 Ir at 2.698, 2 Ir at 2.718", "bader_charge_e": -0.1}, {"element": "Ir", "depth_ang": 0.72, "moved_outwards_ang": -0.08, "moved_sideways_ang": 0.01, "neighbours_ang": "2 Ir at 2.629, 2 Ir at 2.663, 2 Ir at 2.681, 1 Ir at 2.703, 2 Ir at 2.718", "bader_charge_e": -0.01}, {"element": "Ir", "depth_ang": 1.37, "moved_outwards_ang": 0.05, "moved_sideways_ang": 0.01, "neighbours_ang": "2 Ir at 2.663, 1 Ir at 2.698, 2 Ir at 2.718, 3 Ir at 2.737, 2 Ir at 2.747", "bader_charge_e": -0.03}, {"element": "Ir", "depth_ang": 2.22, "moved_outwards_ang": -0.02, "moved_sideways_ang": 0.02, "neighbours_ang": "2 Ir at 2.605, 1 Ir at 2.675, 3 Ir at 2.699, 2 Ir at 2.718, 2 Ir at 2.735, 2 Ir at 2.760", "bader_charge_e": 0.06}], "structure": {"cell_ang": [[2.718, 0.0, 0.0], [0.0, 6.657, 0.0], [0.0, 0.0, 27.4]], "atoms_ang": ["Ir 1.359 -2.314 6.403", "Ir 2.718 -4.448 7.118", "Ir 4.077 -6.644 7.768", "Ir 5.435 -8.859 8.622", "Ir 6.794 -11.121 9.429", "Ir 8.153 -13.324 10.155", "Ir 9.512 -15.529 10.952", "Ir 10.871 -17.752 11.742", "Ir 12.230 -19.971 12.526", "Ir 13.589 -22.190 13.311", "Ir 14.948 -24.409 14.095", "Ir 16.306 -26.628 14.880", "Ir 17.665 -28.847 15.665", "Ir 19.024 -31.071 16.455", "Ir 20.383 -33.276 17.251", "Ir 21.742 -35.478 17.977", "Ir 23.101 -37.741 18.784", "Ir 24.460 -39.955 19.638", "Ir 25.818 -42.151 20.288", "Ir 27.177 -44.285 21.004"]}}, "run_times": ["r²SCAN relaxation of the crystal, in VASP (1 atoms): 229 s on 16 vCPUs (AMD EPYC).", "a search of cuts and their faces on the learned potential PET-MAD (20 atoms): 100 s on 16 vCPUs (Intel Xeon).", "r²SCAN relaxation of a slab, in VASP (20 atoms): 2,621 s on 16 vCPUs (AMD EPYC).", "r²SCAN trial of moments, in VASP (20 atoms): 4,587 s on 16 vCPUs (AMD EPYC).", "r²SCAN relaxation of a slab, from a shake, in VASP (20 atoms): 4,079 s on 16 vCPUs (AMD EPYC).", "r²SCAN single point of the closed cell, in VASP (20 atoms): 4,314 s on 16 vCPUs (AMD EPYC).", "r²SCAN single point of a slab, in VASP, 2 runs (20 atoms): 2,312 to 9,958 s each on 16 vCPUs (AMD EPYC, Intel Xeon).", "r²SCAN single point of a partly opened cut, in VASP, 10 runs (20 atoms): 2,749 to 5,291 s each on 16 vCPUs (AMD EPYC, Intel Xeon).", "PBEsol relaxation of the crystal, in VASP (1 atoms): 30 s on 16 vCPUs (AMD EPYC).", "PBEsol single point of the closed cell, in VASP (20 atoms): 1,971 s on 16 vCPUs (AMD EPYC).", "PBEsol single point of a slab, in VASP, 2 runs (20 atoms): 1,089 to 1,358 s each on 16 vCPUs (AMD EPYC).", "PBEsol single point of a partly opened cut, in VASP (20 atoms): 1,300 s on 16 vCPUs (AMD EPYC).", "RPBE relaxation of the crystal, in VASP (1 atoms): 33 s on 16 vCPUs (AMD EPYC).", "RPBE single point of the closed cell, in VASP (20 atoms): 1,413 s on 16 vCPUs (Intel Xeon).", "RPBE single point of a slab, in VASP, 2 runs (20 atoms): 1,221 to 1,473 s each on 16 vCPUs (AMD EPYC).", "RPBE single point of a partly opened cut, in VASP (20 atoms): 1,412 s on 16 vCPUs (AMD EPYC).", "r²SCAN+rVV10 single point of the closed cell, in VASP (20 atoms): 3,371 s on 16 vCPUs (Intel Xeon).", "r²SCAN+rVV10 single point of a slab, in VASP, 2 runs (20 atoms): 3,097 to 3,487 s each on 16 vCPUs (AMD EPYC, Intel Xeon).", "r²SCAN+rVV10 single point of a partly opened cut, in VASP (20 atoms): 4,652 s on 16 vCPUs (AMD EPYC).", "a search of faces in a wider cell on the learned potential PET-MAD, 3 runs (40 atoms): 312 to 345 s each on 16 vCPUs (AMD EPYC).", "r²SCAN phonons and stiffness of the unstrained crystal, in VASP (32 atoms): 2,692 s on 32 vCPUs (AMD EPYC)."]}